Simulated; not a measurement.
{"formula": "BaMgSe2", "space_group": "Cmcm", "property": "Seebeck coefficient against doping and temperature", "of": {"carriers": "holes"}, "method": {"name": "Boltzmann equation at a constant relaxation time, on r²SCAN's bands with spin–orbit coupling and without rVV10", "program": "The DFT code and BoltzTraP2 26.3.1", "known_error": "In our only tests with gaps over 1 eV in r²SCAN, on three oxides and TiCoSb, whose gaps reach 2.2 eV, it fell short of all 14 measured coefficients, typically by a third."}, "notes": ["BoltzTraP2 interpolated the bands from 249 k-points that symmetry leaves distinct, and misses further points near the edges by about 1 meV.", "Each mass is that of one parabolic band with as many holes and the same conductivity or Seebeck coefficient.", "The values without an axis are for grains of all orientations side by side.", "While one sign of carrier conducts, the coefficient depends on how the relaxation time changes with energy, and not on its length. The second set of values has scattering in proportion to the density of states, which in doped crystals missed measurements by more, nearly always falling short, and sometimes had the wrong sign.", "The highest power factor is sought among the dopings of 10¹⁷ to 10²¹ per cm³ that give the coefficient the carriers' own sign, and leave the Fermi level within 0.5 eV of the gap.", "Doping only moves the Fermi level in the static crystal's bands, which is crude at 10²¹ per cm³. Phonon drag and polarons are left out, and whether the crystal can be so doped or so heated isn't calculated.", "The remaining notes are on the crystal's structure and ground state.", "The gap in r²SCAN+rVV10 is typically 20 to 30% too narrow, by our tests."], "values": {"net_doping_per_cm3": [1e+18, 1e+19, 1e+20, 1e+21], "seebeck_coefficient_microvolt_per_K": {"300 K": [518, 323, 150, 48], "600 K": [626, 429, 240, 95], "900 K": [690, 492, 299, 132]}, "seebeck_coefficient_with_scattering_by_density_of_states_microvolt_per_K": {"300 K": [444, 252, 91, 14], "600 K": [549, 352, 167, 35], "900 K": [611, 414, 221, 63]}, "seebeck_coefficient_by_axis_microvolt_per_K": {"a": {"300 K": [518, 324, 158, 66], "600 K": [648, 451, 264, 121], "900 K": [724, 526, 332, 164]}, "b": {"300 K": [508, 313, 139, 24], "600 K": [602, 404, 213, 58], "900 K": [657, 459, 264, 98]}, "c": {"300 K": [520, 324, 151, 48], "600 K": [628, 430, 241, 95], "900 K": [691, 493, 299, 131]}}, "conductivity_over_relaxation_time_1e18_per_ohm_m_s": {"300 K": [0.038, 0.38, 3.5, 25], "600 K": [0.031, 0.31, 3.0, 23], "900 K": [0.027, 0.26, 2.6, 21]}, "conductivity_over_relaxation_time_by_axis_1e18_per_ohm_m_s": {"a": {"300 K": [0.0071, 0.07, 0.64, 6.2], "600 K": [0.0064, 0.064, 0.63, 6.2], "900 K": [0.0062, 0.062, 0.62, 6.0]}, "b": {"300 K": [0.014, 0.13, 1.2, 5.9], "600 K": [0.0099, 0.098, 0.91, 5.2], "900 K": [0.0073, 0.073, 0.69, 4.5]}, "c": {"300 K": [0.093, 0.92, 8.5, 62], "600 K": [0.078, 0.78, 7.4, 58], "900 K": [0.066, 0.66, 6.4, 53]}}, "fermi_level_below_the_valence_band_top_eV": {"300 K": [-0.09, -0.03, 0.05, 0.22], "600 K": [-0.24, -0.12, 0.01, 0.2], "900 K": [-0.43, -0.25, -0.06, 0.17]}, "conductivity_mass_in_electron_masses": {"300 K": [0.74, 0.75, 0.82, 1.1], "600 K": [0.9, 0.9, 0.94, 1.2], "900 K": [1.1, 1.1, 1.1, 1.3]}, "seebeck_mass_in_electron_masses": {"300 K": [1.2, 1.2, 1.3, 1.6], "600 K": [1.4, 1.4, 1.4, 1.7], "900 K": [1.5, 1.5, 1.6, 1.7]}, "highest_power_factor_over_relaxation_time_1e10_W_per_m_K2_s": {"300 K": 7.9, "600 K": 22, "900 K": 37}, "doping_at_that_power_factor_per_cm3": {"300 K": 2e+20, "600 K": 5e+20, "900 K": 8e+20}, "seebeck_coefficient_at_that_power_factor_microvolt_per_K": {"300 K": 123, "600 K": 132, "900 K": 148}, "gap_of_these_bands_eV": 2.32}, "structure": {"cell": {"a": 4.306, "b": 14.663, "c": 7.44}, "sites": [["Ba", "4c", 0, 0.3818, 0.25], ["Mg", "4c", 0, 0.1177, 0.25], ["Se", "4a", 0, 0, 0], ["Se", "4c", 0, 0.7117, 0.25]], "relaxed_in": "r²SCAN+rVV10", "starting_structure": "a calculated one, made by putting other elements into a structure from the Materials Project or the Crystallography Open Database and relaxing it with the learned potential PET-OMat"}, "ground_state": {"method": "r²SCAN+rVV10", "program": "dft", "energy_above_hull_meV_per_atom": 28, "magnetic_order": "none"}, "notes_on_the_results": {"notes": ["The bands have a gap of 2.32 eV, against a gap of 2.37 eV without spin–orbit coupling.", "Within 0.3 eV of their top, the valence bands have maxima at Γ (one valley) and at Γ (one valley, 0.26 eV lower)."]}, "run_times": {"this_property": ["r²SCAN single point, 2 runs (8 atoms): 9 s (48 k-points) and 11 s (160 k-points) on 4 vCPUs (AMD EPYC).", "r²SCAN single point with band energies, 2 runs (8 atoms, 48 k-points): 9 s (bands at 8 k-points) and 20 s (bands at 71 k-points) on 4 vCPUs (AMD EPYC).", "r²SCAN+SOC single point with band energies, 3 runs (8 atoms, 48 k-points): from 11 s (bands at 37 k-points) to 34 s (bands at 132 k-points) on 16 vCPUs, summing to 60 s.", "BoltzTraP2, band interpolation and Boltzmann transport (8 atoms, 8 bands, 249 irreducible k-points): 4 s on 4 vCPUs (AMD EPYC).", "BoltzTraP2, band interpolation and search for valleys (8 atoms, 8 bands, 249 irreducible k-points): 2 s on 4 vCPUs (AMD EPYC).", "Together these used 20 vCPU-minutes."]}}